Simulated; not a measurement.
{"formula": "Sr3Au4Zn2Al2", "space_group": "P-3m1", "property": "plasma frequency and Fermi velocity", "method": {"name": "r²SCAN", "program": "The DFT code and BoltzTraP2 26.3.1", "known_error": "In our tests on 28 metals, its plasma frequencies missed the measured ones by 13% in the median and were mostly too high, most of all in the magnets Fe and FeSn, at 1.7 and 2.6 times the measured."}, "notes": ["BoltzTraP2 interpolated the bands from 705 irreducible k-points. The sums over the Fermi surface are at 300 K, without spin–orbit coupling. The plasma frequency is Drude's, unscreened. All electrons are taken to have one mean free path λ, which isn't calculated. Correlations that make electrons heavier are left out."], "structure": {"cell": {"a": 4.458, "c": 15.753}, "sites": [["Sr", "1a", 0, 0, 0], ["Sr", "2c", 0, 0, 0.2765], ["Au", "2d", "1/3", "2/3", 0.1344], ["Au", "2d", "1/3", "2/3", 0.5966], ["Zn", "2d", "1/3", "2/3", 0.8612], ["Al", "2d", "1/3", "2/3", 0.4362]], "relaxed_in": "r²SCAN", "starting_structure": "a calculated one from the Alexandria database"}, "values": {"plasma_frequency_eV": 4.81, "rms_fermi_velocity_1e5_m_per_s": 6.36, "resistivity_times_mean_free_path_1e-16_ohm_m2": 15.4, "lowest_plasma_frequency_eV": 3.4, "highest_plasma_frequency_eV": 5.38, "resistivity_times_mean_free_path_along_best_axis_1e-16_ohm_m2": 12.7, "resistivity_times_mean_free_path_along_worst_axis_1e-16_ohm_m2": 27.1}, "ground_state": {"method": "r²SCAN", "program": "dft", "energy_above_hull_meV_per_atom": 76, "magnetic_order": "none"}, "notes_on_the_results": {"notes": ["The plasma frequency is 5.38 eV in the ab plane and 3.40 along c, with a root mean square of 4.81. On their own k-mesh, these sums have 0.54 states per eV and atom at the Fermi level.", "The resistivity times λ is 12.7 × 10⁻¹⁶ Ω m² in the ab plane and 27.1 along c, with a harmonic mean of 15.4."]}, "run_times": {"this_property": ["r²SCAN single point with band energies (11 atoms, 225 k-points, bands at 38 k-points): 17 s on 4 vCPUs (AMD EPYC).", "r²SCAN single point with band energies, 6 runs (11 atoms, 225 k-points): from 10 s (bands at 101 k-points) to 27 s (bands at 320 k-points) on 16 vCPUs, summing to 2.2 min.", "BoltzTraP2, band interpolation and Boltzmann transport, 4 runs (11 atoms, 8 bands): from 9 s (101 irreducible k-points) to 15 s (705 irreducible k-points) on 4 vCPUs (AMD EPYC), summing to 47 s.", "Together these used 39 vCPU-minutes."]}}